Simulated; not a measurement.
{"formula": "Na2Sc3Cl8", "space_group": "Cm", "property": "relaxed structure and formation energy", "method": {"name": "r²SCAN", "program": "dft", "known_error": "On oxides and halides in our tests, it missed measured formation enthalpies by 0.07 eV per atom and volumes by 1% on average. Its competing phases and elements may have used any of our builds. Put on one zero, their energies agreed within 0.13 meV per atom in nine of ten, but about one magnetic run in fifty ended in another state."}, "notes": ["A learned potential took the relaxation's first steps, and DFT finished it. No distortion of lower symmetry was looked for, except any that an order of spins or orbitals brings, so the crystal may be unstable against one.", "The hull is built from a list of measured and predicted phases of these elements, in the same method. Most of those were relaxed by a learned potential and then loosely by DFT, which in a few left the potential's cell as it was.", "In our tests the cohesive energies of 22 transition metals missed by 0.4 eV per atom on average, and a compound carries its elements' errors in proportion.", "A label such as Na1 counts that element's sites, in the structure's order.", "The formation energy is relative to bcc Na, hcp Sc (ferromagnetic in r²SCAN, unlike the real metal; the moments lower that metal by about 40 meV per Sc atom) and Cl₂ molecules.", "Our list of phases has no other structure of this formula, so none was compared.", "Its gap is called direct or indirect in the zone of the magnetic cell, which is twice as large as the crystal's primitive cell and folds its bands.", "r²SCAN can choose the wrong magnetic order, or give one to a crystal that really has none."], "caution": "Some of these results are doubtful; see the notes after them.", "values": {"formation_energy_eV_per_atom": -2.158, "energy_above_hull_meV_per_atom": 30, "cohesive_energy_eV_per_atom": 4.05, "band_gap_eV": 0.73, "gap_is_direct": false, "least_direct_gap_eV": 0.78, "density_g_per_cm3": 2.46, "volume_Å3_per_atom": 24.17, "magnetic_order": "antiferromagnetic", "kind_of_order_is_decided_in_this_method": true, "net_moment_μB_per_formula_unit": 0.0, "dimensions_of_bonding": 3, "is_polar": true, "nearest_neighbours_Å": {"Sc–Cl": 2.56, "Na–Cl": 2.67}, "neighbours": {"Na1": "5 Cl (1 at 2.67, 2 at 2.75 and 2 at 2.79 Å) [distorted NaCl₅ square pyramid]", "Na2": "6 Cl (1 at 2.70, 4 at 2.83 and 1 at 2.92 Å) [NaCl₆ trigonal prism]", "Sc1 and Sc2": "6 Cl at 2.56 to 2.73 Å and 2 Sc at 3.19 to 3.31 Å [ScCl₆ octahedron, angles 80 to 104°]", "Cl1 and Cl2": "2 Sc at 2.60 to 2.62 Å and 1 Na at 2.67 to 2.70 Å", "Cl3": "3 Sc (1 at 2.58 and 2 at 2.62 Å) and 1 Na at 2.92 Å", "Cl4": "3 Sc (2 at 2.59 and 1 at 2.73 Å)", "Cl5 and Cl6": "2 Sc at 2.56 to 2.65 Å and 2 Na at 2.75 to 2.83 Å"}, "shortest_distances_of_other_pairs_Å": {"Na–Sc": 3.98}, "lowest_mixture_of_other_formulas": [{"formula": "Na3ScCl6", "space_group": "P-31c", "share_of_atoms": 0.427, "formation_energy_eV_per_atom": -2.247, "structure_is_by_analogy": true}, {"formula": "Sc2Cl3", "space_group": "Pbam", "share_of_atoms": 0.342, "formation_energy_eV_per_atom": -2.037, "structure_is_from": "our own calculations"}, {"formula": "NaSc2Cl6", "space_group": "P-31c", "share_of_atoms": 0.231, "formation_energy_eV_per_atom": -2.305, "structure_is_by_analogy": true}], "energy_above_that_mixture_meV_per_atom": 30}, "structure": {"cell": {"a": 13.959, "b": 7.29, "c": 6.325, "beta": 102.54}, "sites": [["Na", "2a", 0, 0, 0], ["Na", "2a", 0.4613, 0, 0.2814], ["Sc", "2a", 0.7232, 0, 0.0658], ["Sc", "4b", 0.2228, 0.2727, 0.6349], ["Cl", "2a", 0.1167, 0, 0.7161], ["Cl", "2a", 0.3219, 0, 0.5188], ["Cl", "2a", 0.5895, 0, 0.713], ["Cl", "2a", 0.8329, 0, 0.4804], ["Cl", "4b", 0.1172, 0.2657, 0.2333], ["Cl", "4b", 0.3457, 0.2566, 0.0003]], "relaxed_in": "r²SCAN", "before_relaxation": {"source": "a calculated one from the Alexandria database", "space_group": "C2/m", "cell": {"a": 14.2, "b": 7.324, "c": 6.338, "beta": 104.24}, "sites": [["Na", "4i", 0.2665, 0, 0.8398], ["Sc", "2a", 0, 0, 0], ["Sc", "4h", 0, 0.2249, 0.5], ["Cl", "4i", 0.1219, 0, 0.3903], ["Cl", "4i", 0.399, 0, 0.5947], ["Cl", "8j", 0.1138, 0.2387, 0.8897]]}}, "notes_on_the_results": {"notes": ["The crystal's relaxation began in space group C2/m with 13 atoms in the primitive cell, and didn't keep that symmetry.", "Through its 5 Cl, Na1 shares edges with 2 Na and 1 Sc, and corners with 8 Sc. Through its 6 Cl, Na2 shares edges with 2 Na and 3 Sc, and corners with 7 Sc. Through its 6 Cl, Sc1 shares edges with 2 Na and 4 Sc, and corners with 5 Na. Through its 6 Cl, Sc2 shares edges with 1 Na and 4 Sc, and corners with 5 Na.", "Against the structure on which the magnetic orders were first compared, the lowest one's relaxation strains the crystal by up to 1.8% and shifts atoms by up to 0.32 Å.", "Without a U, the gap in r²SCAN of a compound with moments on an open d shell can be several times too narrow."]}, "run_times": {"relaxation_and_ground_state": ["The learned potential PET-MAD, first guess at the structure, which DFT may not use (13 atoms): 15 s on 4 vCPUs (AMD EPYC).", "r²SCAN single point, 2 runs (13 atoms): 9 s (96 k-points, light settings) and 23 s (32 k-points, spin-polarised) on 4 vCPUs (Intel Xeon).", "r²SCAN single point, 21 runs (spin-polarised): from 5 s (13 atoms, 96 k-points, light settings) to 2.1 min (26 atoms, 160 k-points) on 16 vCPUs, summing to 11 min.", "r²SCAN relaxation, 5 runs (spin-polarised): from 17 s (26 atoms, 30 k-points, 7 steps) to 3.5 min (26 atoms, 160 k-points, 6 steps) on 16 vCPUs, summing to 8.2 min.", "r²SCAN single point with band energies, 2 runs (26 atoms, 32 k-points, bands at 86 k-points, spin-polarised): 84 to 96 s each on 16 vCPUs (Intel Xeon).", "r²SCAN single point with band energies, 3 runs (26 atoms, 32 k-points, spin-polarised): from 28 s (bands at 15 k-points) to 2.2 min (bands at 60 k-points) on 16 vCPUs, summing to 3.9 min.", "Together these used 6.9 vCPU-hours."]}}